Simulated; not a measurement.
{"formula": "Cs2B6H6", "space_group": "Fm-3m", "property": "orbital make-up of the electronic states", "method": {"name": "r²SCAN, with Löwdin's projections of the states", "program": "our DFT code", "known_error": "In our tests on 61 crystals, our DFT code and VASP agreed within 0.05 eV on a centre and 1 point on a share nine times in ten, but another choice of orbitals often changes a share by 10 to 60% of itself, and typically moves a centre by 0.1 eV, or by 0.3 for an early metal's d and 0.7 for a metal's p."}, "notes": ["Our DFT code projects the states on free atoms' orbitals, made orthogonal by Löwdin's method, and our own script averages over energy, so counts and shares are approximate.", "A shell's centre is the mean energy of the middle 80% of its filled states, over all its element's atoms, and its marks are the means around their 10% and 90% points. Its count includes its share of the bonds, so a formally empty shell has one too.", "Energies are from the valence-band top, and states are counted down to −12 eV, or −17 for Cs 5p and B 2p. A shell may have gaps between its marks, so its centre is a mean and needn't be a level. Weight in a distant band can pull a mark far out, and the centre too.", "The shares of the highest filled and the lowest empty state are means over any states that are degenerate with them. Those within 0.3 eV can differ, since a flatter band nearby can outweigh that state.", "The empty d shell of Cs isn't projected on, so the other atoms' shares take in part of that weight.", "These states are calculated without spin–orbit coupling, which would split Cs 5p.", "The remaining notes are on the crystal's structure and ground state.", "The gap in r²SCAN is typically 20 to 30% too narrow, by our tests."], "caution": "Some of these results are doubtful; see the notes after them.", "structure": {"cell": {"a": 9.575}, "sites": [["Cs", "8c", 0.25, 0.25, 0.25], ["B", "24e", 0.1273, 0, 0], ["H", "24e", 0.2531, 0, 0]], "relaxed_in": "r²SCAN", "starting_structure": "a measured one from the Crystallography Open Database"}, "values": {"filled_shells": {"Cs 5p": {"electrons_per_atom": 6.0, "centre_eV": -7.23, "lower_mark_eV": -7.7, "upper_mark_eV": -6.0}, "B 2p": {"electrons_per_atom": 2.6, "centre_eV": -2.4, "lower_mark_eV": -8.4, "upper_mark_eV": -0.1}, "H 1s": {"electrons_per_atom": 1.0, "centre_eV": -3.78, "lower_mark_eV": -6.5, "upper_mark_eV": -1.6}}, "shares_within_0.3_eV_of_the_valence_band_top_percent": {"B 2p": 96, "the rest": 4}, "shares_within_0.3_eV_of_the_conduction_band_bottom_percent": {"B 2p": 51, "the rest": 49}, "shares_of_the_highest_filled_state_percent": {"B 2p": 94, "the rest": 6}, "shares_of_the_lowest_empty_state_percent": {"B 2p": 51, "the rest": 49}}, "ground_state": {"method": "r²SCAN", "program": "our DFT code", "energy_above_hull_meV_per_atom": 28, "magnetic_order": "none"}, "notes_on_the_results": {"notes": ["The highest energy at which Cs 5p holds most of the states is −7.04 eV, and the next band begins 0.55 eV above that.", "The rest of the states lies in shells that aren't named, such as most elements' outer s, or in no orbital, as between the atoms. At the conduction-band bottom it is so large that the named shells are a poor description. Most metals' empty p shells aren't projected on, so their neighbours' counts and shares take in part of that weight."]}, "run_times": {"this_property": ["Our DFT code, r²SCAN single point with density of states (14 atoms, 5×5×5 k-mesh, 10×10×10 k-mesh for the density of states): 6 s on 16 vCPUs (AMD EPYC)."]}}